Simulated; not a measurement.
{"formula": "YNi3Al9", "space_group": "R32", "property": "electric field gradients and quadrupole couplings", "method": {"name": "r²SCAN", "program": "our DFT code", "known_error": "In our tests on 74 crystals, 83 quadrupole couplings of various elements lay typically 10% from the measured ones, and within 25% four times in five, though small ones can be far off."}, "notes": ["The gradients are for atoms at rest. Vzz is the tensor's principal value of largest size. A coupling is the size of eQVzz/h, for the isotope's tabulated quadrupole moment Q (Stone, IAEA, INDC(NDS)-0833, 2021). A site's number counts its element's sites in the structure's order.", "The gradient at Ni is less sure than the known error says. In our repeats of gradients over 0.3 × 10²¹ V/m² that passed our other checks, our DFT code's and VASP's sizes differed by over a quarter at 17 of 48 sites of Ni and 12 of 44 of Ir, against 4% of all others."], "caution": "Some of these results are doubtful; see the notes after them.", "values": {"sites": {"Y": {"Vzz_1e21_V_per_m2": -0.03}, "Ni": {"Vzz_1e21_V_per_m2": 0.76, "asymmetry": 0.32, "isotope": "61Ni", "quadrupole_coupling_size_MHz": 2.97, "highest_NQR_line_MHz": 1.51}, "Al1": {"Vzz_1e21_V_per_m2": 0.22, "asymmetry": 0.0, "Vzz_axis": "along c (towards a neighbouring Al)", "isotope": "27Al", "quadrupole_coupling_size_MHz": 0.777, "highest_NQR_line_MHz": 0.233}, "Al2": {"Vzz_1e21_V_per_m2": 0.01}, "Al3": {"Vzz_1e21_V_per_m2": 1.23, "asymmetry": 0.0, "Vzz_axis": "along c (towards a neighbouring Al)", "isotope": "27Al", "quadrupole_coupling_size_MHz": 4.34, "highest_NQR_line_MHz": 1.3}, "Al4": {"Vzz_1e21_V_per_m2": -5.44, "asymmetry": 0.01, "Vzz_axis": "along c (towards a neighbouring Ni)", "isotope": "27Al", "quadrupole_coupling_size_MHz": 19.3, "highest_NQR_line_MHz": 5.79}, "Al5": {"Vzz_1e21_V_per_m2": 1.77, "asymmetry": 0.31, "Vzz_axis": "at right angles to c", "isotope": "27Al", "quadrupole_coupling_size_MHz": 6.26, "highest_NQR_line_MHz": 1.85}, "Al6": {"Vzz_1e21_V_per_m2": 3.55, "asymmetry": 0.1, "Vzz_axis": "along c", "isotope": "27Al", "quadrupole_coupling_size_MHz": 12.6, "highest_NQR_line_MHz": 3.77}}}, "structure": {"cell": {"a": 7.246, "c": 27.262}, "sites": [["Y", "6c", 0, 0, 0.1669], ["Ni", "18f", 0, 0.3397, 0.582], ["Al", "6c", 0, 0, 0.0519], ["Al", "6c", 0, 0, 0.2818], ["Al", "6c", 0, 0, 0.3869], ["Al", "9d", 0.3341, 0, 0], ["Al", "9e", 0.208, 0, 0.5], ["Al", "18f", 0, 0.6708, 0.432]], "relaxed_in": "r²SCAN", "starting_structure": "a calculated one from the Open Quantum Materials Database"}, "ground_state": {"method": "r²SCAN", "program": "our DFT code", "energy_above_hull_meV_per_atom": 0, "magnetic_order": "none"}, "notes_on_the_results": {"notes": ["At Al2, a coarser mesh of k-points changes the gradient by 121%.", "By Löwdin's projections, Al4's p orbital along the axis of Vzz holds 0.88 electrons, and the two across it 0.59 each on average; Al5's p orbital along the axis of Vzz holds 0.69 electrons, and the two across it 0.79 each on average; Al6's p orbital along the axis of Vzz holds 0.62 electrons, and the two across it 0.82 each on average. These counts move charge from anions to cations, so they compare only between sites with like neighbours, and to about 0.03 electron. In our tests such counts followed large changes of a gradient, but not always those of about 10%.", "At Y and Ni, a coarser mesh of k-points may change the gradient by up to a quarter, or by 0.04 × 10²¹ V/m² where it is small.", "At Y the asymmetry comes out as 0.00. Only Vzz is given as a value, and it shows only that the gradient is near zero, since in a metal so small a one may be mostly the k-mesh's noise.", "At Al2 the asymmetry comes out as 0.00, with Vzz along c (towards a neighbouring Al), and 27Al's coupling and highest NQR line as 0.023 and 0.007 MHz. Only Vzz is given as a value, and it shows only that the gradient is near zero, since in a metal so small a one may be mostly the k-mesh's noise."]}, "run_times": {"this_property": ["Our DFT code, r²SCAN single point with electric field gradients, 2 runs (26 atoms): 13 s (196 k-points) and 17 s (245 k-points) on 16 vCPUs (AMD EPYC).", "Our DFT code, r²SCAN single point (26 atoms, 245 k-points): 28 s on 16 vCPUs (Intel Xeon).", "Together these used 15 vCPU-minutes."]}}